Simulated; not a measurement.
{"formula": "Y2Pt4ZnAl3", "space_group": "P-4m2", "property": "plasma frequency and Fermi velocity", "method": {"name": "r²SCAN", "program": "The DFT code and BoltzTraP2 26.3.1", "known_error": "In our tests on 28 metals, its plasma frequencies missed the measured ones by 13% in the median and were mostly too high, most of all in the magnets Fe and FeSn, at 1.7 and 2.6 times the measured."}, "notes": ["BoltzTraP2 interpolated the bands from 735 irreducible k-points. The sums over the Fermi surface are at 300 K, without spin–orbit coupling. The plasma frequency is Drude's, unscreened. All electrons are taken to have one mean free path λ, which isn't calculated. Correlations that make electrons heavier are left out."], "values": {"plasma_frequency_eV": 4.48, "rms_fermi_velocity_1e5_m_per_s": 5.49, "resistivity_times_mean_free_path_1e-16_ohm_m2": 14.0, "lowest_plasma_frequency_eV": 3.43, "highest_plasma_frequency_eV": 4.93, "resistivity_times_mean_free_path_along_best_axis_1e-16_ohm_m2": 11.4, "resistivity_times_mean_free_path_along_worst_axis_1e-16_ohm_m2": 25.8}, "structure": {"cell": {"a": 4.099, "c": 10.788}, "sites": [["Y", "2g", 0, 0.5, 0.2544], ["Pt", "1a", 0, 0, 0], ["Pt", "1b", 0.5, 0.5, 0], ["Pt", "2g", 0, 0.5, 0.6428], ["Zn", "1c", 0.5, 0.5, 0.5], ["Al", "1d", 0, 0, 0.5], ["Al", "2g", 0, 0.5, 0.8695]], "relaxed_in": "r²SCAN", "starting_structure": "a calculated one from the Alexandria database"}, "ground_state": {"method": "r²SCAN", "program": "dft", "energy_above_hull_meV_per_atom": 23, "magnetic_order": "none"}, "notes_on_the_results": {"notes": ["The plasma frequency is 4.93 eV in the ab plane and 3.43 along c, with a root mean square of 4.48. On their own k-mesh, these sums have 0.46 states per eV and atom at the Fermi level.", "The resistivity times λ is 11.4 × 10⁻¹⁶ Ω m² in the ab plane and 25.8 along c, with a harmonic mean of 14.0."]}, "run_times": {"this_property": ["r²SCAN single point with band energies (10 atoms, 256 k-points, bands at 50 k-points): 22 s on 4 vCPUs (AMD EPYC).", "r²SCAN single point with band energies, 6 runs (10 atoms, 256 k-points): from 10 s (bands at 126 k-points) to 24 s (bands at 735 k-points) on 16 vCPUs (AMD EPYC), summing to 1.9 min.", "BoltzTraP2, band interpolation and Boltzmann transport, 4 runs (10 atoms, 9 bands): from 6 s (50 irreducible k-points) to 10 s (735 irreducible k-points) on 4 vCPUs (AMD EPYC), summing to 30 s.", "Together these used 34 vCPU-minutes."]}}